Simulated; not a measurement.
{"formula": "Tm6CoBi2", "space_group": "P-62m", "property": "orbital make-up of the electronic states", "method": {"name": "r²SCAN+rVV10, with Löwdin's projections of the states", "program": "our DFT code", "known_error": "In our tests on 61 crystals, our DFT code and VASP agreed within 0.05 eV on a centre and 1 point on a share nine times in ten, but another choice of orbitals often changes a share by 10 to 60% of itself, and typically moves a centre by 0.1 eV, or by 0.3 for an early metal's d and 0.7 for a metal's p."}, "notes": ["Our DFT code projects the states on free atoms' orbitals, made orthogonal by Löwdin's method, and our own script averages over energy, so counts and shares are approximate.", "A shell's centre is the mean energy of the middle 80% of its filled states, over all its element's atoms, and its marks are the means around their 10% and 90% points. Its count includes its share of the bonds, so a formally empty shell has one too.", "Energies are from the Fermi level, and states are counted down to −12 eV, or −17 for Tm 5d, Bi 6s and Bi 6p. A shell may have gaps between its marks, so its centre is a mean and needn't be a level. Weight in a distant band can pull a mark far out, and the centre too.", "Densities of states are of both spins, and are converged to about 5%, except beside narrow peaks and in dips. Those at the Fermi level are averaged over about 0.1 eV, so beside a steep edge they take in its tail.", "The rest of the states lies in shells that aren't named, such as most elements' outer s, or in no orbital, as between the atoms. Most metals' empty p shells aren't projected on, so their neighbours' counts and shares take in part of that weight.", "The d shell of Tm is wide enough to take in part of the neighbours' states, so its weight in the filled states and at the Fermi level can be too high.", "These states are calculated without spin–orbit coupling, which would split Bi 6p.", "The remaining notes are on the crystal's structure and ground state.", "Tm is calculated as trivalent, with its 4f electrons held in the core, so their moment and levels are left out. Its PAW file is pslibrary's, regenerated with an added f projector that was set by agreement with VASP.", "r²SCAN puts the magnetic metals Cr, Fe and Co too low in energy beside many of their compounds, so one that has been made can seem unstable, most of all where that element is among its competing phases.", "The ground state's values with spin–orbit coupling are our DFT code's without it, plus the changes that VASP finds in r²SCAN, since our DFT code can't add it with our PAW files that hold 4f electrons in the core.", "r²SCAN+rVV10 can give a metal moments that are too large, or that the real one lacks, and can choose the wrong order."], "values": {"filled_shells": {"Tm 5d": {"electrons_per_atom": 2.1, "centre_eV": -1.77, "lower_mark_eV": -5.0, "upper_mark_eV": -0.3}, "Co 3d": {"electrons_per_atom": 7.8, "centre_eV": -1.82, "lower_mark_eV": -2.5, "upper_mark_eV": -0.8}, "Bi 6s": {"electrons_per_atom": 1.6, "centre_eV": -11.51, "lower_mark_eV": -11.9, "upper_mark_eV": -9.9}, "Bi 6p": {"electrons_per_atom": 3.8, "centre_eV": -3.13, "lower_mark_eV": -4.7, "upper_mark_eV": -1.3}}, "states_at_the_fermi_level_per_eV_per_atom": 0.47, "mean_states_per_eV_per_atom_in_ranges_from_the_fermi_level": {"−1.5 to 0 eV": 0.93, "−0.3 to 0 eV": 0.52, "0 to 0.3 eV": 0.59, "0 to 1.5 eV": 0.77}, "shares_at_the_fermi_level_percent": {"Tm 5d": 80, "Co 3d": 6, "Bi 6p": 3, "the rest": 11}, "states_at_the_fermi_level_per_eV_per_atom_of_its_element": {"Tm 5d": 0.56, "Co 3d": 0.24, "Bi 6s": 0.008, "Bi 6p": 0.073}}, "structure": {"cell": {"a": 8.149, "c": 4.06}, "sites": [["Tm", "3f", 0.3906, 0, 0], ["Tm", "3g", 0.766, 0, 0.5], ["Co", "1a", 0, 0, 0], ["Bi", "2d", "1/3", "2/3", 0.5]], "relaxed_in": "r²SCAN+rVV10", "starting_structure": "a calculated one from the Materials Project"}, "ground_state": {"method": "r²SCAN+rVV10", "program": "our DFT code", "energy_above_hull_meV_per_atom": 8, "magnetic_order_without_4f_moments": "ferromagnetic"}, "notes_on_the_results": {"notes": ["Within 1.5 eV of the Fermi level the density of states, per eV and atom and averaged over about 0.1 eV, is highest (1.60) at −1.40 eV. It stays above half of that from −1.63 to −0.88 eV, which reaches beyond those 1.5 eV. Within 1.5 eV of the Fermi level it is lowest (0.46) at +0.05 eV.", "The remaining notes are on the crystal's structure and ground state.", "Its lanthanide's own metal may have a lower magnetic order or stacking than we have counted, which could raise the energy above the hull slightly."]}, "run_times": {"this_property": ["Our DFT code, r²SCAN+rVV10 single point with density of states (9 atoms, 225 k-points, 1,600-point k-mesh for the density of states, spin-polarised): 52 s on 16 vCPUs (AMD EPYC)."]}}